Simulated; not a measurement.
{"material": "A free film of rutile (P4₂/mnm) GeO2 with (001) faces, 9 layers of cations thick, at its crystal's own lattice, bare", "series": ["A free film of a compound in the phase rutile (P4₂/mnm) with (001) faces, 9 layers of cations thick, at its crystal's own lattice, bare. What changes is the compound.", "A free film of rutile (P4₂/mnm) GeO2 with (001) faces, at its crystal's own lattice, bare. What changes is the thickness."], "method": "Plane-wave PAW DFT in VASP 6.6.1, with static nuclei and a 600 eV cutoff, on a neutral periodic film of Ge9O18 with 14 Å of vacuum and a dipole correction. It was cut from the crystal's r²SCAN+rVV10 structure (indexed on a cell of 4.404, 4.404 and 2.875 Å at 90.0°, 90.0° and 90.0°), with a face of 4.404 × 4.404 Å at 90.0°. Energies are on a 2×4 k-mesh that is shifted off Γ. Levels are on a 4×4 one with Γ, which can miss a band's edge, and so are HSE06's energies, as differences from r²SCAN+rVV10's. One-shot HSE06 is HSE06's energy and levels on r²SCAN+rVV10's orbitals, without self-consistency. There is no vibrational energy, substrate or electrode. The learned potential PET-MAD, with an electrostatic term of ours, relaxed 155 arrangements of a face on 1 cut between the layers of cations, with the inside held, and then 10 whole films. With its steps, r²SCAN+rVV10 relaxed 1 structure. No larger cell was searched, and no other phase unless the film fell into it. Every atom was free, with no symmetry. The other functionals' values are single points on that structure and on its crystal's. By our own marks, a film keeps its phase if at most a twentieth of its middle layers' bonds break, as few are new, and as vectors they lie within 0.35 Å of the crystal's on average. A bond that moves by over 1.2 Å counts as broken.", "known_errors": ["r²SCAN+rVV10's bare surface energies, as means over Wulff shapes, against 17 measured on oxides, nearly all by calorimetry on powders: 28% off on average (our mark is 25%), and 7 are too large in size; the changes between them are 79% off (mark 50%), and 37 of 49 go the right way. This missed our marks. The measurements disagree too: monoclinic ZrO2 has 3.45 J/m² by its heat of solution (Radha et al., 2009), and 1.93 by that of adsorbing water (Drazin and Castro, 2015).", "r²SCAN+rVV10's shifts of the outer atoms, against 18 from diffraction on TiO2, Al2O3, MgO and ZnO: 64% off on average (our mark is 40%), and 12 are too large in size; 16 of 18 have the right sign. This missed our marks.", "The crystals' ionisation energies in HSE06, one-shot or self-consistent, against 9 from photoemission on oxides and GaN: 7% off on average (our mark is 10%), and 3 are too large in size; the changes between them are 71% off (mark 50%), and 24 of 27 go the right way. This missed our marks.", "A search with twice the effort, from another seed, found a lower form, by over 0.02 J/m², in 0 of 40 bare films that keep their phase. The largest gain was 0.00 J/m², or 0% of their mean surface energy.", "The records give the forms so found, but a film with no such start may have missed as much.", "In PBEsol, Quantum ESPRESSO's energies for each area differ from VASP's by 1.1% on average, in 82 of our bare films.", "On average over the 15 of our bare GeO2 films that had both, one-shot HSE06 differs from self-consistent HSE06 by 0.5% in the energy for each area, +0.01 eV (+0.1%) in the ionisation energy and -0.02 eV (-0.6%) in the gap."], "thickness_at_the_crystal's_density_nm": 1.29, "r²SCAN+rVV10_phase": "Of the 30 bonds that its middle has as cut, it has broken 0, and it has made 0 new. As vectors they lie 0.05 Å from the crystal's. The coordination there is 6.0. So it keeps its phase.", "energies": {"about": "The film's energy over that of its crystal, for the area of its two faces, so it's their mean.", "surface_energy_J_per_m2": {"r²SCAN+rVV10": 2.582, "r²SCAN": 2.322, "PBEsol": 2.174, "LDA": 2.522, "one-shot HSE06": 2.202, "spread_as_percent_of_the_main_value": 16}, "the_compound's_usual_phase": "rutile (P4₂/mnm)", "the_film's_energy_over_that_phase's_crystal_meV_per_cation": {"r²SCAN+rVV10": 694.6, "r²SCAN": 624.7, "PBEsol": 585.0, "LDA": 678.5, "one-shot HSE06": 592.4}}, "r²SCAN+rVV10_stress": {"about": "The film's stress beyond its crystal's, as the mean of its two faces. It's positive where a face would shrink, and x is along the cell's first axis.", "surface_stress_N_per_m": {"xx": 4.78, "yy": 4.78, "xy": 6.98}}, "levels_eV": {"the_top's_vacuum_over_the_bottom's": {"r²SCAN+rVV10": 0.0, "r²SCAN": 0.0, "PBEsol": 0.0, "LDA": 0.0}, "about_the_edges": "Against the vacuum beside each face. The film's own edges are its last filled and first empty levels, wherever in the film they lie. The crystal's edges are those of the bulk, placed by the mean potential at the middle layers' cations, so they leave out surface states and confinement.", "the_film's_own_edges": {"r²SCAN+rVV10": {"top": {"ionisation_energy": 7.2, "electron_affinity": 5.84}, "bottom": {"ionisation_energy": 7.2, "electron_affinity": 5.84}, "gap": 1.36}, "one-shot HSE06": {"top": {"ionisation_energy": 8.1, "electron_affinity": 5.51}, "bottom": {"ionisation_energy": 8.1, "electron_affinity": 5.51}, "gap": 2.59}}, "the_crystal's_edges": {"r²SCAN+rVV10": {"top": {"ionisation_energy": 7.11, "electron_affinity": 4.65}, "bottom": {"ionisation_energy": 7.11, "electron_affinity": 4.65}, "gap": 2.46}, "one-shot HSE06": {"top": {"ionisation_energy": 8.01, "electron_affinity": 4.33}, "bottom": {"ionisation_energy": 8.01, "electron_affinity": 4.33}, "gap": 3.68}}}, "r²SCAN+rVV10_structure": {"about": "Coordinations are Hoppe's effective ones, with their weighted bond lengths. An anion's charge is Bader's, with its hydrogens'. A face's anions are those down to 1.2 Å under its outer layer of cations.", "space_group_within_0.05_A": "Cmmm", "its_cut_leaves_two_like_faces": true, "the_crystal": {"coordination": 6.0, "bond_A": 1.887, "bader_charge_e": 2.59, "anions": ["4 O on 3 cations at 1.89 Å, -1.30 e"]}, "layers_of_cations_from_the_top": {"coordination": [4.0, 5.8, 5.9, 6.0, 6.0, 6.0, 5.9, 5.8, 4.0], "bond_A": [1.792, 1.933, 1.886, 1.895, 1.883, 1.895, 1.886, 1.933, 1.792], "bader_charge_e": [2.38, 2.53, 2.58, 2.58, 2.59, 2.58, 2.58, 2.53, 2.38]}, "spacings_between_them_A": [1.068, 1.669, 1.342, 1.469, 1.469, 1.342, 1.669, 1.068], "their_changes_from_the_crystal's_percent": [-25.7, 16.1, -6.6, 2.2, 2.2, -6.6, 16.1, -25.7], "each_face's_anions_and_any_foreign_ones_inside": {"top": ["2 O on 2 cations at 1.88 Å, -1.17 e"], "bottom": ["2 O on 2 cations at 1.88 Å, -1.17 e"]}, "cell_A": [[4.404, 0.0, 0.0], [0.0, 4.404, 0.0], [0.0, 0.0, 25.8]], "fractional_positions": {"O": "0.7185 0.7205 0.7289; 0.2803 0.2822 0.7289; 0.7973 0.2036 0.6653; 0.2017 0.7990 0.6653; 0.3041 0.3061 0.6128; 0.6946 0.6966 0.6128; 0.8042 0.1967 0.5552; 0.1947 0.8061 0.5552; 0.6933 0.6954 0.5000; 0.3054 0.3075 0.5000; 0.1946 0.8062 0.4448; 0.8041 0.1967 0.4448; 0.6946 0.6968 0.3872; 0.3041 0.3062 0.3872; 0.2016 0.7992 0.3347; 0.7972 0.2037 0.3347; 0.7184 0.7207 0.2711; 0.2802 0.2824 0.2711", "Ge": "0.9995 0.0012 0.7150; 0.4994 0.5012 0.6736; 0.9994 0.0013 0.6090; 0.4994 0.5013 0.5570; 0.9994 0.0014 0.5000; 0.4994 0.5014 0.4430; 0.9994 0.0014 0.3910; 0.4994 0.5014 0.3264; 0.9994 0.0014 0.2850"}}, "run_times": ["a crystal's r²SCAN+rVV10 relaxation in VASP, with steps from PET-MAD (6 atoms): 347 s on 16 vCPUs (AMD EPYC).", "a search of the faces with the learned potential PET-MAD, 2 runs (27 atoms): 62 to 121 s each on 16 vCPUs (AMD EPYC).", "a film's r²SCAN+rVV10 relaxation in VASP, with steps from PET-MAD (27 atoms): 430 s on 16 vCPUs (AMD EPYC).", "a film's single points in VASP, in r²SCAN+rVV10, r²SCAN, PBEsol and the LDA, with Bader's charges by critic2 (27 atoms): 556 s on 16 vCPUs (AMD EPYC).", "a film's one-shot HSE06 single point in VASP, after one in r²SCAN+rVV10 (27 atoms): 505 s on 16 vCPUs (AMD EPYC).", "a crystal's single points in VASP, in r²SCAN+rVV10, r²SCAN, PBEsol and the LDA, with Bader's charges by critic2 (6 atoms): 159 s on 8 vCPUs (AMD EPYC).", "a crystal's one-shot HSE06 single point in VASP, after one in r²SCAN+rVV10 (6 atoms): 295 s on 8 vCPUs (AMD EPYC).", "a crystal's single points in VASP, in r²SCAN+rVV10, r²SCAN, PBEsol and the LDA, with Bader's charges by critic2 (6 atoms): 267 s on 16 vCPUs (AMD EPYC).", "a crystal's one-shot HSE06 single point in VASP, after one in r²SCAN+rVV10 (6 atoms): 287 s on 16 vCPUs (Intel Xeon)."]}